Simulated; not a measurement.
{"formula": "La3AgO6", "space_group": "P2/m", "property": "dielectric response", "method": {"name": "r²SCAN perturbation theory, at 0 K", "program": "dft", "known_error": "In our tests against measurements, in r²SCAN, electronic permittivities over 5, in transition metals' compounds, were typically 16% too high (12 crystals), and static ones under 20 in those compounds were 13% off (10, mostly measured at room temperature)."}, "notes": ["In our tests on crystals that have gaps under 1.5 eV and no Pb or Bi, the electronic permittivity was up to 40% off.", "The indices and the reflectance, at normal incidence, hold well below the gap and above the vibrations, and the polarisability is by Clausius and Mossotti's relation. A single permittivity is a mean over directions, and the single index and the reflectance follow from the mean electronic permittivity. The principal indices are listed lowest first, and the birefringence is their spread.", "Tensors have x along a and y in the plane of a and b, and a Born tensor is that of the atom at its site's listed position, with a row for each direction of the field. An element's sites are numbered in the structure's order.", "The listed frequencies are harmonic, at Γ and transverse, with each degenerate set given once. Stability away from Γ wasn't calculated.", "The remaining notes are on the crystal's structure and ground state.", "In our tests on oxides and fluorides of Cu or Ag that is beyond divalent, the gap in r²SCAN was typically 45 to 65% narrower than HSE06's, which may itself be too wide."], "caution": "Some of these results are doubtful; see the notes after them.", "structure": {"cell": {"a": 3.979, "b": 5.754, "c": 6.978, "beta": 104.16}, "sites": [["Ag", "1a", 0, 0, 0], ["La", "1c", 0, 0, 0.5], ["La", "2n", 0.3854, 0.5, 0.2258], ["O", "2l", 0.5, 0.2538, 0.5], ["O", "4o", 0.1375, 0.2487, 0.8332]], "relaxed_in": "r²SCAN", "starting_structure": "a calculated one, made by putting other elements into a structure from the Materials Project or the Crystallography Open Database and relaxing it with the learned potential PET-OMat"}, "values": {"static_permittivity": 19.0, "electronic_permittivity": 5.23, "ionic_permittivity": 13.7, "refractive_index": 2.29, "principal_refractive_indices": [2.064, 2.325, 2.457], "birefringence": 0.393, "reflectance_below_the_gap": 0.153, "electronic_polarisability_Å3_per_formula_unit": 21.6, "static_permittivity_tensor": [[15.4, 0, -0.3], [0, 19.5, 0], [-0.3, 0, 22.0]], "electronic_permittivity_tensor": [[4.83, 0, -0.57], [0, 6.04, 0], [-0.57, 0, 4.83]], "born_charges_e": [{"site": "Ag", "mean": 1.78, "tensor": [[0.97, 0, -0.77], [0, 2.78, 0], [-0.89, 0, 1.6]]}, {"site": "La1", "mean": 4.11, "tensor": [[4.47, 0, -0.63], [0, 3.47, 0], [-0.03, 0, 4.37]]}, {"site": "La2", "mean": 4.39, "tensor": [[3.99, 0, 0.06], [0, 5.03, 0], [0.09, 0, 4.15]]}, {"site": "O1", "mean": -2.81, "tensor": [[-2.45, 0, 0.3], [0, -2.87, 0], [-0.01, 0, -3.12]]}, {"site": "O2", "mean": -2.26, "tensor": [[-2.13, -0.31, 0.17], [-0.39, -2.64, 0.63], [0.19, 0.37, -2.01]]}], "infrared_active_frequencies_cm-1": [111, 112, 124, 130, 140, 197, 258, 276, 285, 301, 340, 353, 436, 522, 602], "permittivity_that_each_adds": [0.83, 0.39, 1.95, 1.53, 1.69, 0.04, 2.49, 1.94, 0.14, 0.78, 0.32, 0.23, 0.8, 0.52, 0.09], "other_optical_frequencies_cm-1": [49, 113, 169, 189, 230, 305, 318, 364, 365, 495, 525, 583], "highest_polar_longitudinal_frequency_cm-1": 636}, "ground_state": {"method": "r²SCAN", "program": "dft", "energy_above_hull_meV_per_atom": 0, "magnetic_order": "none"}, "notes_on_the_results": {"notes": ["The k-mesh may be coarse for the vibrations. It wasn't refined further, since a small error in their forces would change the static permittivity by under 4%.", "Of the 13.7 that the ions add to the mean permittivity, 2.49 comes from the vibration at 258 cm⁻¹ (kinetic energy 77% O and 15% Ag), 1.95 from that at 124 cm⁻¹ (63% La, 25% Ag and 12% O) and 1.94 from that at 276 cm⁻¹ (88% O and 12% La). The lowest vibration that adds 0.1 or more is at 111 cm⁻¹ (66% La and 31% Ag), and adds 0.83. The polar vibrations' mean frequency, weighted by what each adds and taken over inverse squares, is 168 cm⁻¹.", "The lowest optical vibration's kinetic energy is 51% La and 49% O, and the highest one's 87% O and 12% Ag.", "The structure's symmetry forbids piezoelectricity.", "The remaining notes are on the crystal's structure and ground state.", "The crystal's relaxation began in space group P-1 with 10 atoms in the primitive cell, and ended within 0.03 Å of the higher symmetry of space group P2/m."]}, "run_times": {"this_property": ["r²SCAN DFPT Γ-point phonons, permittivity and Born charges with their ground state (10 atoms, 90 k-points, further k-points of its own for the field's response): 38 s on 16 vCPUs (AMD EPYC)."]}}